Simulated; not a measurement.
{"formula": "CdCr2Se4", "space_group": "Fd-3m", "property": "the gap and the moments in HISS, a hybrid with two range separations", "method": {"name": "a middle-range hybrid, starting from the crystal as relaxed in r²SCAN", "program": "dft", "run_in": "HISS", "in_general": "HISS has exact exchange only at middle range (Lucero et al., 2012). Spin–orbit coupling and zero-point motion are left out. Allowing for those, in our tests it usually beat HSE06 in main-group semiconductors above 1.5 eV (tetrahedral ones mostly within 0.3), copper and silver halides, and wide-gap ionic crystals, though there it stays too narrow. Narrower gaps were too wide, and transition-metal oxides' by up to 3 eV. The DFT code gives the levels and the moments, and our own scripts find the band edges among them.", "caveats": ["The authors of HISS fitted its three parameters partly to the band gaps of a small set of solids, and this crystal may have been among them."]}, "notes": ["The DFT code calculated the crystal as relaxed in r²SCAN, with no atom moved and in its magnetic order, in HISS, which has exact exchange only at middle range, on PBE: at most 36%, where two electrons are 0.8 Å apart, and none where they meet or are far apart."], "values": {"band_gap_by_HISS_in_eV": 1.56, "excess_of_the_least_direct_gap_over_the_band_gap_by_HISS_in_eV": 0.59}, "structure": {"origin_choice": 2, "cell": {"a": 10.81}, "sites": [["Cd", "8a", 0.125, 0.125, 0.125], ["Cr", "16d", 0.5, 0.5, 0.5], ["Se", "32e", 0.2646, 0.2646, 0.2646]], "relaxed_in": "r²SCAN", "starting_structure": "a measured one from the Crystallography Open Database"}, "notes_on_the_results": {"notes": ["Band gap (HISS): 1.56 eV, indirect, from Γ to a point near k = (0.86, 0, 0). Both edges belong to the majority spin. The least direct gap within one spin is 2.15 eV, at Γ. r²SCAN's own gap is 0.88 eV, and its least direct gap within one spin is 1.08 eV. Here k is in the reciprocal axes of the conventional cell.", "Moments in HISS: Cr 3.07 (2.96 before) μB, with a net moment of 6.00 μB per formula unit."]}, "run_times": {"this_calculation": ["HISS single point with band energies (14 atoms, 3×3×3 k-mesh, bands at 4 k-points, spin-polarised): 2.4 min on 16 vCPUs (AMD EPYC)."]}}